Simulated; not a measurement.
{"material": "amorphous SiO₂/largely crystalline HfO₂ with an oxide layer of 50% Ca and 50% Sc", "family": "dipole layers between amorphous silica and largely crystalline hafnia", "design": {"dopant": "Sc", "codopant": "Ca", "share": 50}, "added_cations_1e14_per_cm2": {"Ca": 3.63, "Sc": 3.63}, "method": "Learned potentials made this structure. NEP89 quenched the two films, and PET-MAD relaxed them, and then, with every mass set to 25 u, melted the middle of the stack at 5000 K, held it at 3200 K for 4.5 ps, cooled it to 1400 K in 9 ps and then to 100 K, and relaxed it. r²SCAN at 500 eV (PAW, Γ point, dipole correction) then relaxed it for up to 12 steps, towards 0.12 eV/Å. Atoms tagged 0 stayed where the potentials put them, and those tagged 2 moved as one body. The undoped stacks' and crystalline oxides' values were calculated beforehand in the DFT code, with the same PAW files. A threshold shift is the vacuum step of a blank, which is the same stack with a layer of HfO₂, less this stack's.", "check_against_measurements": "This method missed its check: for six elements, differences between mean shifts were 0.32 V off, where 0.25 was allowed and predicting no change gives 0.44. That supports a large change's direction, and not its size. The other quantities are unchecked. No measured shift was compared for Ca. Measured with Sc alone, in other stacks: −0.05 V for a whole film of its oxide, with fixed charge taken out (Adachi et al., ECS Transactions 11(4), 157, 2007).", "limits": "There is no silicon channel, gate metal or fixed charge, and the layer was put at the interface by hand. The potentials have no explicit long-range electrostatics. PET-MAD's energies favour large dipoles more than r²SCAN's do, so it probably exaggerates differences between layers. The slab's free faces can set its gap. The melt's height is fixed by an assumed volume for each oxide, which the added thickness mostly repeats.", "note": "This is one small glass. Its step scatters from glass to glass by 0.6 to 1.2 V, depending on the layer, so only the mean of many is a prediction. A state's shares are as the DFT code divides it among the atoms, and another division would give other shares.", "zero_of_the_shifts": "The blank only adds HfO₂ to HfO₂, which should shift nothing, yet its vacuum step lies 0.26 ± 0.05 V from that of the stack with no layer, for an unknown cause. So the zero of these shifts is unsure by about that much, and those from the blank were mostly more negative than the measured ones.", "threshold_shift_of_all_cells_V": {"mean": -0.496, "standard_error": 0.076, "cells": 128, "mean_from_the_stack_with_no_layer": -0.231}, "r2SCAN": {"vacuum_step_hafnia_less_silica_eV": -0.903, "slab_gap_eV": 4.422, "highest_filled_state_shares": {"O": 0.95, "Si": 0.01, "Hf": 0.03, "Sc": 0.0, "Ca": 0.01}, "lowest_empty_state_shares": {"O": 0.42, "Si": 0.05, "Hf": 0.12, "Sc": 0.37, "Ca": 0.04}, "threshold_shift_V": -0.363, "largest_force_left_eV_per_angstrom": 0.072, "dopants": {"Ca": {"effective_coordination_number": 4.42, "oxygen_bond_angstrom": 2.346, "share_of_its_oxygens_on_Si": 0.81, "share_of_its_oxygens_on_Hf": 0.25}, "Sc": {"effective_coordination_number": 5.06, "oxygen_bond_angstrom": 2.096, "share_of_its_oxygens_on_Si": 0.7, "share_of_its_oxygens_on_Hf": 0.4}}, "Si_O_Si_bridges": 39, "oxygens_on_one_Si": 18, "O_O_bonds": 0}, "structure_from_the_learned_potentials": {"cell_angstrom": [10.5, 10.5, 29.0], "elements": "O O Si O O O O O O Si Si O Si Si Si O O O Si O O O Si O O O Si Si O O Si O O O Si O Si O O Si O O O O O Si O Si O Si Si O O Si Si Si O O O O O Si O O O O Si Si O O O O Hf O O Hf Hf O O Hf O O O Hf O O O O O O O O O Hf O O O Hf Hf O O Hf O Hf O O Hf O Hf O Hf O O O Hf O Hf Hf O O O O O Hf Hf O Hf Hf Hf Hf O O O O O O Hf O O O O Hf O O O O Sc Ca O O Ca O Ca O O O Sc O Sc Ca Sc O", "tags": "011110111000001011111011111000010110111000100010011000110110111011010101211221211111222112112222112221111222212121111222221121121111112211222222111111111111111111", "positions_angstrom": [[4.499, 5.243, 8.236], [10.313, 2.846, 10.158], [6.188, 0.875, 16.048], [4.267, 3.963, 10.677], [5.309, 10.073, 12.0], [5.368, 9.921, 8.066], [2.721, 9.79, 12.334], [8.071, 7.434, 10.823], [8.097, 4.786, 11.112], [0.792, 3.009, 8.886], [7.914, 2.068, 6.612], [8.447, 5.785, 8.745], [2.76, 0.124, 5.872], [0.438, 2.083, 6.102], [8.614, 4.65, 12.62], [2.792, 8.955, 5.458], [2.568, 4.284, 16.382], [6.87, 1.725, 12.568], [0.555, 5.893, 15.918], [7.471, 4.3, 13.709], [7.841, 10.002, 11.375], [0.823, 3.657, 5.717], [6.605, 0.543, 11.547], [6.163, 1.072, 10.061], [9.823, 6.844, 15.398], [7.406, 9.95, 18.005], [3.06, 2.884, 10.809], [3.788, 9.513, 8.259], [1.086, 4.467, 8.168], [6.609, 2.054, 5.607], [2.963, 7.455, 6.289], [6.051, 5.932, 10.1], [4.731, 3.863, 5.982], [7.328, 4.815, 17.949], [4.504, 5.446, 9.864], [4.02, 1.155, 5.453], [2.175, 3.779, 14.896], [8.7, 3.827, 16.036], [0.262, 1.131, 12.324], [8.201, 5.135, 7.288], [9.337, 1.757, 5.859], [6.716, 5.608, 6.719], [10.293, 8.984, 10.93], [8.079, 3.522, 7.316], [2.84, 0.066, 7.491], [6.01, 0.874, 8.481], [2.293, 2.618, 9.441], [5.057, 2.26, 6.139], [9.622, 5.495, 6.518], [8.813, 8.721, 11.46], [0.298, 2.609, 11.729], [3.342, 8.028, 7.766], [1.396, 0.926, 5.411], [5.08, 5.308, 6.707], [3.811, 10.388, 11.351], [2.334, 8.027, 14.802], [7.493, 1.018, 7.802], [3.716, 1.541, 11.424], [3.352, 4.511, 14.008], [1.676, 6.366, 6.306], [3.455, 6.384, 10.578], [9.014, 7.161, 13.99], [9.726, 3.441, 12.644], [4.261, 6.503, 5.908], [3.582, 9.786, 9.862], [9.463, 5.993, 12.955], [0.707, 5.04, 6.655], [7.649, 6.01, 10.157], [0.707, 1.94, 7.684], [1.799, 3.362, 11.824], [5.08, 1.998, 7.752], [0.783, 4.716, 14.771], [9.08, 4.709, 22.05], [3.138, 0.263, 17.746], [7.494, 0.556, 15.211], [3.829, 2.123, 23.155], [7.329, 2.124, 23.157], [0.334, 7.873, 17.957], [5.578, 6.072, 23.53], [2.027, 9.081, 18.247], [2.07, 10.207, 19.943], [5.438, 10.269, 19.812], [2.352, 9.433, 15.582], [9.144, 8.95, 18.435], [0.325, 8.846, 21.774], [9.081, 3.267, 23.579], [3.828, 8.845, 21.771], [7.475, 7.012, 14.42], [3.995, 5.279, 18.034], [3.832, 6.124, 21.571], [5.373, 9.921, 16.271], [7.757, 7.471, 17.788], [7.323, 8.844, 21.772], [9.073, 9.958, 22.057], [7.326, 6.125, 21.571], [9.074, 0.824, 23.529], [1.971, 5.025, 19.845], [0.371, 6.463, 19.468], [5.576, 9.962, 22.06], [7.333, 3.595, 21.763], [2.078, 3.265, 23.573], [0.258, 1.22, 19.425], [5.645, 4.993, 19.916], [5.522, 3.739, 18.185], [5.79, 7.494, 19.526], [0.329, 6.126, 21.57], [5.581, 4.712, 22.048], [5.577, 0.827, 23.536], [0.325, 7.368, 23.16], [9.14, 7.54, 19.901], [3.827, 7.37, 23.16], [5.627, 2.338, 19.704], [9.072, 8.513, 23.584], [2.066, 2.249, 19.77], [9.226, 3.792, 17.921], [2.095, 7.548, 19.727], [7.446, 6.262, 19.457], [0.327, 2.122, 23.153], [2.076, 6.07, 23.526], [3.831, 3.594, 21.761], [2.077, 0.823, 23.527], [0.324, 0.875, 21.57], [9.247, 4.976, 19.737], [7.13, 0.954, 19.368], [7.323, 7.369, 23.161], [0.28, 5.33, 17.475], [2.176, 3.74, 18.313], [2.076, 9.957, 22.055], [5.875, 8.493, 17.701], [3.94, 6.611, 19.522], [0.232, 10.344, 17.998], [6.447, 1.827, 17.396], [3.818, 2.645, 17.969], [3.762, 7.391, 14.319], [3.834, 0.875, 21.572], [2.076, 8.512, 23.582], [3.82, 1.145, 19.465], [0.472, 2.726, 17.91], [7.324, 0.875, 21.573], [0.329, 3.595, 21.759], [5.574, 8.516, 23.589], [2.08, 4.709, 22.048], [9.077, 6.072, 23.528], [5.579, 3.269, 23.574], [8.819, 2.193, 19.112], [1.283, 7.916, 13.583], [4.07, 5.782, 15.919], [2.484, 6.113, 12.478], [4.963, 1.594, 15.179], [2.075, 2.182, 14.889], [5.366, 3.175, 13.592], [5.549, 4.375, 15.953], [5.776, 8.547, 14.367], [5.645, 7.062, 16.278], [3.837, 8.109, 18.034], [9.125, 8.568, 13.136], [0.793, 9.652, 12.471], [9.054, 10.3, 19.973], [3.218, 0.78, 15.827], [8.61, 2.147, 14.273], [7.255, 5.343, 15.765], [1.916, 6.836, 15.932]]}, "structure_after_r2SCAN": {"cell_angstrom": [10.5, 10.5, 29.0], "elements": "O O Si O O O O O O Si Si O Si Si Si O O O Si O O O Si O O O Si Si O O Si O O O Si O Si O O Si O O O O O Si O Si O Si Si O O Si Si Si O O O O O Si O O O O Si Si O O O O Hf O O Hf Hf O O Hf O O O Hf O O O O O O O O O Hf O O O Hf Hf O O Hf O Hf O O Hf O Hf O Hf O O O Hf O Hf Hf O O O O O Hf Hf O Hf Hf Hf Hf O O O O O O Hf O O O O Hf O O O O Sc Ca O O Ca O Ca O O O Sc O Sc Ca Sc O", "tags": "011110111000001011111011111000010110111000100010011000110110111011010101211221211111222112112222112221111222212121111222221121121111112211222222111111111111111111", "positions_angstrom": [[4.499, 5.243, 8.236], [10.297, 2.818, 10.126], [6.206, 0.764, 15.768], [4.236, 4.012, 10.676], [5.343, 10.089, 11.973], [5.368, 9.921, 8.066], [2.771, 9.85, 12.382], [8.101, 7.418, 10.781], [8.044, 4.731, 11.023], [0.792, 3.009, 8.886], [7.914, 2.068, 6.612], [8.447, 5.785, 8.745], [2.76, 0.124, 5.872], [0.438, 2.083, 6.102], [8.626, 4.611, 12.506], [2.792, 8.955, 5.458], [2.621, 4.149, 16.116], [6.964, 1.739, 12.479], [0.622, 5.757, 15.671], [7.485, 4.323, 13.596], [7.852, 9.973, 11.301], [0.823, 3.657, 5.717], [6.649, 0.54, 11.504], [6.154, 1.088, 10.048], [9.894, 6.729, 15.188], [7.436, 9.852, 17.702], [3.062, 2.894, 10.793], [3.788, 9.513, 8.259], [1.086, 4.467, 8.168], [6.609, 2.054, 5.607], [2.963, 7.455, 6.289], [6.024, 5.995, 10.108], [4.731, 3.863, 5.982], [7.386, 4.732, 17.679], [4.49, 5.484, 9.848], [4.02, 1.155, 5.453], [2.241, 3.659, 14.633], [8.779, 3.749, 15.803], [0.262, 1.076, 12.255], [8.201, 5.135, 7.288], [9.337, 1.757, 5.859], [6.716, 5.608, 6.719], [10.319, 9.028, 10.76], [8.079, 3.522, 7.316], [2.84, 0.066, 7.491], [6.01, 0.874, 8.481], [2.299, 2.622, 9.426], [5.057, 2.26, 6.139], [9.622, 5.495, 6.518], [8.864, 8.725, 11.337], [0.288, 2.56, 11.683], [3.342, 8.028, 7.766], [1.396, 0.926, 5.411], [5.08, 5.308, 6.707], [3.835, 10.413, 11.35], [2.371, 7.916, 14.587], [7.493, 1.018, 7.802], [3.754, 1.567, 11.394], [3.414, 4.424, 13.773], [1.676, 6.366, 6.306], [3.415, 6.429, 10.499], [9.106, 7.114, 13.796], [9.698, 3.38, 12.562], [4.261, 6.503, 5.908], [3.571, 9.795, 9.869], [9.532, 5.943, 12.75], [0.707, 5.04, 6.655], [7.627, 6.009, 10.131], [0.707, 1.94, 7.684], [1.774, 3.342, 11.786], [5.08, 1.998, 7.752], [0.855, 4.613, 14.498], [9.124, 4.656, 21.737], [3.167, 0.221, 17.433], [7.511, 0.388, 14.951], [3.872, 2.069, 22.842], [7.372, 2.07, 22.844], [0.377, 7.778, 17.641], [5.622, 6.018, 23.217], [2.07, 9.002, 17.893], [2.084, 10.144, 19.608], [5.472, 10.187, 19.492], [2.322, 9.28, 15.44], [9.189, 8.864, 18.111], [0.368, 8.792, 21.461], [9.125, 3.213, 23.266], [3.872, 8.791, 21.458], [7.563, 7.001, 14.193], [4.033, 5.213, 17.742], [3.876, 6.07, 21.258], [5.347, 9.835, 15.978], [7.808, 7.367, 17.463], [7.367, 8.79, 21.459], [9.117, 9.904, 21.744], [7.37, 6.071, 21.258], [9.118, 0.77, 23.216], [2.029, 4.975, 19.554], [0.424, 6.402, 19.171], [5.62, 9.908, 21.747], [7.377, 3.541, 21.45], [2.121, 3.211, 23.26], [0.329, 1.107, 19.11], [5.685, 4.932, 19.612], [5.571, 3.667, 17.895], [5.839, 7.425, 19.218], [0.373, 6.072, 21.257], [5.625, 4.658, 21.735], [5.621, 0.773, 23.223], [0.369, 7.315, 22.847], [9.178, 7.471, 19.585], [3.871, 7.316, 22.847], [5.701, 2.262, 19.413], [9.116, 8.459, 23.271], [2.121, 2.181, 19.495], [9.282, 3.698, 17.682], [2.137, 7.496, 19.406], [7.492, 6.193, 19.157], [0.371, 2.068, 22.84], [2.12, 6.016, 23.213], [3.875, 3.54, 21.448], [2.121, 0.769, 23.214], [0.368, 0.821, 21.257], [9.291, 4.908, 19.455], [7.177, 0.871, 19.063], [7.367, 7.315, 22.848], [0.365, 5.21, 17.221], [2.217, 3.654, 18.05], [2.12, 9.903, 21.742], [5.922, 8.408, 17.409], [3.974, 6.552, 19.217], [0.264, 10.262, 17.651], [6.48, 1.718, 17.103], [3.876, 2.59, 17.718], [3.798, 7.322, 14.086], [3.878, 0.821, 21.259], [2.12, 8.459, 23.269], [3.872, 1.078, 19.161], [0.523, 2.621, 17.642], [7.368, 0.821, 21.26], [0.373, 3.541, 21.446], [5.618, 8.462, 23.276], [2.124, 4.655, 21.735], [9.121, 6.018, 23.215], [5.623, 3.215, 23.262], [8.858, 2.094, 18.822], [1.314, 7.821, 13.372], [4.111, 5.69, 15.669], [2.37, 5.96, 12.319], [5.008, 1.518, 14.906], [2.13, 2.066, 14.598], [5.429, 3.182, 13.441], [5.605, 4.292, 15.712], [5.813, 8.452, 14.085], [5.7, 6.959, 15.997], [3.886, 8.032, 17.718], [9.261, 8.547, 12.989], [0.823, 9.601, 12.347], [9.12, 10.21, 19.651], [3.276, 0.639, 15.508], [8.657, 2.051, 14.167], [7.302, 5.328, 15.56], [1.983, 6.692, 15.682]]}, "run_times": ["melt and quench of 2 cells with the learned potential PET-MAD, 64 runs (162 atoms): 2,606 to 8,072 s each on 4 vCPUs (AMD EPYC, Intel Xeon).", "r²SCAN relaxation, 128 runs (162 atoms): 84 to 991 s each on 16 vCPUs (AMD EPYC, Intel Xeon).", "HSE06 single point, 4 runs (162 atoms): 425 to 813 s each on 16 vCPUs (AMD EPYC, Intel Xeon)."]}